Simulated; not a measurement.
{"material": "amorphous Sb₄₃Ge₁₁Se₂₅Te₂₁", "nominal_atomic_percent": {"Ge": 11.0, "Sb": 43.0, "Se": 25.0, "Te": 21.0}, "how_its_cells_were_made": "A learned potential (a NEP) cooled 6 melts of about 100 atoms (starting temperature 1200 K) at 0.7 to 6.3 K/ps, under 0.3 GPa, and another, PET-MAD, annealed them. VASP, in r²SCAN+rVV10 without spin, then relaxed each glass's atoms and volume at 0 K. The melts were cooled under a load, which was chosen to bring six trial glasses near their measured densities. So fast a quench leaves more disorder than a real glass has, and the composition may really crystallise or unmix.", "cell": "Number 6 of 6. One cell's values scatter about the glass's.", "atoms_in_the_cell": {"Ge": 11, "Sb": 44, "Se": 25, "Te": 21}, "structure": {"method": "A learned potential's quench, last relaxed in r²SCAN+rVV10 by our DFT code.", "cubic_cell_side_angstrom": 14.768, "positions_angstrom": {"Ge": [[1.03, 10.16, 12.88], [4.64, 9.95, 6.03], [7.86, 6.19, 13.9], [5.16, 12.09, 8.46], [14.43, 14.62, 6.61], [0.38, 12.54, 12.94], [14.18, 6.8, 4.58], [11.46, 1.58, 0.71], [0.11, 3.38, 13.72], [13.79, 10.82, 1.17], [3.16, 9.9, 9.82]], "Sb": [[11.18, 13.91, 8.71], [6.9, 6.26, 11.4], [3.77, 6.36, 6.98], [12.95, 3.19, 6.13], [6.99, 3.72, 8.5], [9.25, 11.69, 8.97], [1.58, 0.62, 4.77], [8.77, 7.0, 2.83], [2.3, 12.61, 5.04], [13.19, 11.98, 9.57], [10.18, 13.0, 3.16], [14.46, 7.04, 0.32], [6.79, 7.84, 0.91], [3.67, 9.38, 2.86], [6.4, 5.88, 4.18], [4.12, 4.05, 12.68], [6.93, 12.01, 0.35], [5.52, 9.42, 8.58], [2.21, 2.01, 11.7], [1.38, 6.99, 11.21], [9.27, 4.19, 2.38], [10.42, 10.07, 3.33], [7.15, 13.67, 9.24], [7.34, 12.35, 3.19], [10.56, 1.78, 5.3], [8.46, 0.56, 12.14], [4.6, 0.7, 10.76], [5.34, 2.35, 6.22], [9.73, 5.76, 10.81], [4.69, 3.34, 0.7], [12.23, 1.44, 11.69], [1.72, 3.15, 9.02], [9.84, 7.97, 6.71], [5.01, 12.62, 5.87], [13.47, 6.62, 8.32], [7.84, 14.74, 0.24], [0.28, 14.55, 2.23], [10.42, 6.89, 13.43], [14.45, 3.8, 2.72], [4.28, 13.31, 12.78], [11.72, 10.04, 5.94], [9.62, 9.59, 12.66], [7.42, 0.47, 3.45], [8.99, 1.75, 7.73]], "Se": [[13.07, 12.12, 14.08], [1.1, 9.69, 0.53], [3.79, 4.36, 5.3], [1.87, 13.86, 14.11], [13.17, 4.5, 0.56], [1.66, 5.96, 13.84], [7.49, 0.12, 6.27], [0.96, 6.59, 2.73], [13.91, 1.51, 8.25], [8.98, 10.29, 0.34], [5.13, 0.03, 0.01], [14.03, 8.94, 5.56], [13.43, 1.06, 13.99], [12.25, 9.08, 1.7], [3.22, 9.36, 12.24], [10.19, 2.73, 12.59], [2.49, 9.21, 5.16], [7.86, 3.66, 4.49], [12.97, 1.39, 2.79], [6.13, 2.61, 11.83], [10.6, 13.86, 0.74], [1.34, 8.83, 8.84], [5.94, 8.99, 4.19], [14.6, 13.71, 10.95], [3.14, 12.33, 9.73]], "Te": [[3.76, 5.18, 9.55], [4.72, 1.16, 3.48], [12.08, 5.39, 3.98], [4.53, 6.11, 1.47], [1.74, 2.55, 0.98], [0.69, 5.44, 6.49], [8.43, 10.54, 6.49], [11.94, 14.06, 5.84], [7.68, 3.69, 0.06], [11.35, 4.77, 7.78], [7.13, 12.53, 11.81], [14.0, 12.15, 3.36], [14.2, 4.97, 10.52], [3.29, 0.96, 7.71], [6.98, 9.05, 11.72], [6.81, 6.24, 7.13], [10.59, 8.16, 9.45], [10.78, 13.73, 11.84], [3.59, 12.24, 2.56], [13.88, 8.6, 12.07], [0.14, 12.13, 7.38]]}}, "density": {"method": "The volume that VASP's r²SCAN+rVV10 gave after the learned potential's quench.", "known_error": "It was about 4% under the measured density in 32 chalcogenide glasses and films.", "g_per_cm3": 5.57}, "thermal_conductivity": {"method": "Calculated by the harmonic theory of Allen and Feldman, in r²SCAN+rVV10 without spin, by our plane-wave PAW DFT code. That relaxed the cell's atoms again at its volume, to 0.003 eV/Å, and found its force constants by perturbation theory, at 300 eV and Γ. They were interpolated to 4×4×4 wavevectors, with the long-ranged forces of the Born charges. A mode's diffusivity sums its couplings to the others by the heat flux, and we gave that sum's delta function a Gaussian's standard deviation of 0.31 meV, which is four spacings of the lower half of the modes. The modes have Bose–Einstein statistics, and the structure is frozen at every temperature. Anharmonicity, the long free paths of sound waves, any electrons' heat and a film's interfaces are left out.", "known_error": "It usually reads low, and it failed its check on changes. For about 35 chalcogenide glasses and films at room temperature, it gave a median of about 0.75 of the measured value, and 0.6 to 1.15 for eight in ten. Most bulk selenides read about 0.7, as did Ge₂Sb₂Te₅, the best-measured film, while one laboratory's films and two Te-rich glasses mostly read high. It followed the changes among bulk Ge–Ga–Se glasses, but among like tellurides it did worse than assuming none. Other temperatures are unchecked, and many such glasses soften or crystallise below 600 K.", "at_300_k_w_per_m_k": 0.154, "along_x_y_and_z_at_300_k_w_per_m_k": [0.142, 0.146, 0.173], "by_temperature_w_per_m_k": {"100 K": 0.143, "150 K": 0.149, "200 K": 0.152, "250 K": 0.153, "300 K": 0.154, "400 K": 0.154, "500 K": 0.155, "600 K": 0.155}}, "dielectric_response": {"method": "Perturbation theory in r²SCAN+rVV10 by our DFT code, on one shifted k-point, with the ions' part from the harmonic modes at Γ. One soft mode can dominate that part in a cell.", "known_error": "These weren't checked against measurements, and defect levels in a quenched cell's gap can inflate them. In 99 chalcogenide cells the electronic constant was a median 6% above that of a method in VASP, and the static one 9%. In this cell, the program warned that the k-points may be too few for this response.", "electronic_dielectric_constant": 18.4, "static_dielectric_constant": 37.3, "mean_born_charges_e": {"Ge": 2.31, "Sb": 1.8, "Se": -2.45, "Te": -2.06}}, "notes_on_the_results": {"remarks": ["1 of the 6 melts showed Bragg peaks at first, and ended amorphous only when cooled again, faster."]}, "run_times": ["r²SCAN+rVV10 relaxation, perturbation theory with a field and Allen–Feldman sums in our DFT code (101 atoms): 3,248 s on 16 vCPUs (AMD EPYC)."]}